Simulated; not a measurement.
{"film": "amorphous Ga–Zn oxide (Ga:Zn = 5:1)", "defect": "one added H", "method": "Plane-wave PAW DFT in VASP 6.6.1, with the potentials In_d, Ga_d_GW, Zn, O and H, at 450 eV, in a periodic amorphous cell of about 72 metal atoms, made self-consistent at the one k-point (¼, ¼, ¼). Each run begins with a rough one in PBEsol, which in a charged cell gives a BRMIX warning, as it starts from neutral atoms. Every run is a single point at a structure that r²SCAN relaxed in our DFT code, in a cell that a learned potential had quenched. A defect's structure is a minimum from a search about one site. It needn't be the lowest there, nor its charge the stable one. The cell has one defect for about 100 O, and a uniform background cancels any charge. Its O are matched to the perfect film's by the least movement, which also names any vacant site, and a distance from the defect is from the nearest of that site and its H. r²SCAN and LAK are meta-GGAs, and HSE06 is a screened hybrid. A quadrupole coupling, as NMR sees it, is C_Q = eQV_zz/h, where V_zz is the largest principal value in size of the electric field gradient at the nucleus, with the atoms at rest and no spin. η is that tensor's asymmetry, from 0 to 1, and near 1 the sign of C_Q means little. Q is 2.85783 for ²H, −25.58 for ¹⁷O, 772 for ¹¹⁵In, 107 for ⁷¹Ga and 122 for ⁶⁷Zn, in mb (Pyykkö, Mol. Phys. 116, 1328, 2018), the last good to 8%. The cores are frozen, so their polarisation is left out. The atoms described are any H, any hydroxyl's O, the nearest metal to any H on metal and, where electrons are trapped, the nearby metal or pair of metals whose spheres gain most s electrons in r²SCAN. Beside an H, those must also match the metals that hold the electrons in our DFT code. If that leaves no O or no metal, the most changed one is added, which is that within 4 Å whose 1s level the defect moves most, up or down. In, Ga and Zn count as bonded to O within 2.65, 2.35 and 2.5 Å, and to H within 2.45, 2.2 and 2.25, and H to O within 1.3.", "film's_making": "The film is modelled by 8 cubic, periodic and stoichiometric cells of 174 atoms, with no surface and no hydrogen of their own. A learned potential cooled each from a melt, at 10 K/ps from 1,900 to 700 K, at no pressure. r²SCAN relaxed the cells to zero pressure, though a cube keeps a shear stress of about 1 GPa, and aged them: it put a vacancy (neutral, and +2) or a proton at each O, or a hydride beside each metal atom, relaxed, undid that and relaxed again, and kept any form that was over 0.04 eV lower with no O–O or metal–metal bond. A wider search can still find lower ones. A sputtered or ALD film isn't made so, and its structure may differ.", "known_errors": "Against PySCF's r²SCAN with all electrons in 11 small molecules, the gradients at In, Ga and Zn were on average 10 to 12% too small with the usual potentials, and 2 to 4% with semicore ones, which free the next s and p shells. With either they were about 4% too small at O, and 3% too large at H. In four cells of amorphous InGaZnO₄, semicore potentials raised In's by 10%, Ga's by 9% and Zn's by 4%. No value here is corrected for that. In five defects' cells with the usual potentials, a cutoff of 600 eV or four k-points moved an element's in r²SCAN by under 1% on average. No larger cell was tried, and no second code has repeated a film.", "lab_check": "Against seven measured couplings of Zn, Ga and O in crystalline oxides and hydroxides, r²SCAN's median miss was 20%, which misses our bar of 15%, LAK's 20% and HSE06's 18%. r²SCAN's were 20 to 26% too small at three Ga, 43% at the one Zn, and up to 17% too large at three O. With semicore potentials, which we tried afterwards, its median miss was 18%. We found none at In or H, or in a film.", "series": "Quadrupole couplings: added H atoms in amorphous Ga–Zn oxide (Ga:Zn = 5:1)", "cell": {"name": "cell 5, site 145", "atoms_with_no_defect": "Ga60 Zn12 O102", "side_Å": 12.83, "film's_density_g/cm³": 5.2}, "charge": "−1", "hydrogen_is": "H on metal", "atoms_within_4_Å_of_the_defect_or_described_below,_by_their_numbers_in_this_cell,_xyz_in_Å": "H 174: 0.00 0.00 0.00; Ga 44: 1.02 1.06 -0.49; Ga 38: -1.32 -0.16 -1.86; O 75: -1.14 -0.26 2.04; O 113: -0.51 1.51 -1.84; O 155: -0.01 -2.47 0.43; O 145: 2.38 0.30 0.77; Ga 18: -1.79 -1.67 0.90; O 108: 0.11 -1.30 -2.29; O 109: -2.49 -0.72 -0.58; Ga 28: 0.84 -2.63 -1.18; O 78: 2.01 0.81 -2.12; O 101: -0.95 2.86 0.73; O 125: 1.70 2.69 0.30; Ga 22: 0.26 -0.28 3.17; Zn 66: -1.72 2.87 -1.06; O 134: 2.64 -2.12 -1.08; Ga 54: 3.05 -1.21 1.45; Ga 37: 2.46 1.88 1.85; O 168: 1.43 1.07 3.19; O 149: 1.27 -1.91 2.95; Ga 27: -2.71 0.48 2.70; Ga 19: 3.09 -0.68 -2.21; Ga 5: 0.24 -3.29 2.10; Ga 40: 0.90 1.89 -3.36", "about_this_form": ["This form came from a search for H on metal, which usually isn't the lowest at this charge: in r²SCAN a hydroxyl beside a metal–metal bond is often lower."], "nuclei": [{"nucleus": "²H of atom 174", "is": "an H on metal", "neighbours_(and_how_many_O_each_metal_has)": "Ga at 1.55 Å (4 O); nearest O at 2.35 and 2.44 Å", "C_Q_MHz": {"r²SCAN": 0.078, "LAK": 0.081, "HSE06": 0.078}, "η": {"r²SCAN": 0.19, "LAK": 0.19, "HSE06": 0.19}}, {"nucleus": "¹⁷O of atom 145", "is": "the most changed O within 4 Å", "neighbours_(and_how_many_O_each_metal_has)": "Ga at 1.79 Å (4 O), Ga at 1.91 Å (5 O), Ga at 2.01 Å (4 O)", "from_the_defect_Å": 2.52, "in_the_perfect_film": "Ga at 1.84 Å (4 O), Ga at 1.98 Å (5 O), Ga at 2.00 Å (5 O)", "moved_from_there_Å": 0.39, "in_the_perfect_film_in_r²SCAN": {"C_Q_MHz": 5.53, "η": 0.76}, "C_Q_MHz": {"r²SCAN": 5.46, "LAK": 5.2, "HSE06": 5.6}, "η": {"r²SCAN": 0.68, "LAK": 0.69, "HSE06": 0.69}}, {"nucleus": "⁷¹Ga of atom 44", "is": "the nearest metal to an H on metal", "neighbours": "O at 1.92, 1.93, 2.01 and 2.09 Å; H at 1.55 Å; nearest metal Ga at 2.87 Å", "from_the_defect_Å": 1.55, "in_the_perfect_film": "O at 1.87, 1.87, 1.90, 1.98 and 2.18 Å; nearest metal Ga at 2.88 Å", "moved_from_there_Å": 0.5, "in_the_perfect_film_in_r²SCAN": {"C_Q_MHz": -20.2, "η": 0.77}, "C_Q_MHz": {"r²SCAN": -29.6, "LAK": -29.7, "HSE06": -30.4}, "η": {"r²SCAN": 0.54, "LAK": 0.54, "HSE06": 0.54}}], "other_atoms_within_4_Å": {"columns": "the atom (and its neighbours), its distance from the defect in Å, C_Q in MHz in the perfect film in r²SCAN, the same here in r²SCAN, LAK and HSE06, and η here in r²SCAN", "rows": ["Ga 38 (4 O) 2.29 15.7 -12.9 -13.0 -13.2 0.56", "O 75 (Ga3) 2.35 5.01 5.51 5.23 5.68 0.31", "O 113 (Ga3Zn, was Ga2Zn) 2.44 5.48 3.43 3.29 3.49 0.51", "O 155 (Ga3) 2.50 5.76 6.05 5.69 6.23 0.45", "Ga 18 (6 O) 2.61 17.7 16.2 16.4 16.6 0.36", "O 108 (Ga3) 2.63 6.23 6.11 5.81 6.25 0.22", "O 109 (Ga3) 2.65 5.83 5.82 5.49 6.03 0.49", "Ga 28 (4 O) 3.00 18.1 16.7 16.7 17.1 0.85", "O 78 (Ga3) 3.03 6.30 5.67 5.38 5.82 0.39", "O 101 (Ga2Zn) 3.11 5.00 4.20 3.93 4.34 0.10", "O 125 (Ga3Zn) 3.19 2.11 -1.85 -1.81 -1.90 0.69", "Ga 22 (4 O) 3.20 18.5 20.3 20.5 21.0 0.73", "Zn 66 (4 O) 3.51 -8.5 -5.2 -5.4 -5.4 0.88", "O 134 (Ga3) 3.55 3.35 4.86 4.59 5.03 0.26", "Ga 54 (4 O) 3.59 -30.2 -33.7 -34.2 -35.2 0.19", "Ga 37 (5 O) 3.61 22.4 14.5 14.7 15.0 0.29", "O 168 (Ga2Zn) 3.65 -5.31 -5.54 -5.28 -5.71 0.70", "O 149 (Ga3) 3.73 4.43 3.97 3.81 4.07 0.58", "Ga 27 (5 O) 3.86 9.6 -8.1 -8.3 -8.2 0.93", "Ga 19 (4 O) 3.86 12.6 15.2 15.2 15.7 0.53", "Ga 5 (4 O) 3.91 -22.4 -20.4 -20.4 -21.4 0.23", "Ga 40 (6 O, was 5 O) 3.96 -19.2 -18.2 -18.4 -18.8 0.42"]}, "run_times": ["r²SCAN ground state, with core levels and field gradients, in VASP, 2 runs (174 to 175 atoms): 496 to 675 s each on 16 vCPUs (AMD EPYC, Intel Xeon).", "LAK ground state, with core levels and field gradients, in VASP (175 atoms): 570 s on 16 vCPUs (Intel Xeon).", "HSE06 ground state, with core levels and field gradients, in VASP (175 atoms): 3,949 s on 16 vCPUs (AMD EPYC)."]}